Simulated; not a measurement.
{"formula": "LiY2AgTe4", "space_group": "P2/m", "property": "relaxed structure and formation energy", "method": {"name": "r²SCAN+rVV10", "program": "dft"}, "notes": ["A learned potential took the relaxation's first steps, and DFT finished it. No distortion of lower symmetry was looked for, except any that an order of spins or orbitals brings, so the crystal may be unstable against one.", "The values with spin–orbit coupling rest on a further run, with no atom moved. All the others leave it out.", "The hull is built from a list of measured and predicted phases of these elements, in the same method. Most of those were relaxed by a learned potential and then loosely by DFT, which in a few left the potential's cell as it was.", "In our tests the cohesive energies of 22 transition metals missed by 0.4 eV per atom on average, and a compound carries its elements' errors in proportion.", "A label such as Y1 counts that element's sites, in the structure's order.", "The formation energy is relative to bcc Li, fcc Ag, hcp Y (ferromagnetic in r²SCAN+rVV10, unlike the real metal; the moments lower that metal by about 40 meV per Y atom) and trigonal Te.", "Our list of phases has no other structure of this formula, so none was compared.", "r²SCAN+rVV10 puts Cu's and Ag's filled d levels too high, so such a compound's gap is typically 0.6 to 1.1 eV too narrow, and can close.", "With spin–orbit coupling a gap in r²SCAN+rVV10 is usually too narrow, so it needn't be nearer the real one than the gap without."], "structure": {"cell": {"a": 7.449, "b": 4.347, "c": 7.527, "beta": 109.89}, "sites": [["Li", "1a", 0, 0, 0], ["Ag", "1f", 0, 0.5, 0.5], ["Y", "1e", 0.5, 0.5, 0], ["Y", "1g", 0.5, 0, 0.5], ["Te", "2m", 0.245, 0, 0.7485], ["Te", "2n", 0.2458, 0.5, 0.2468]], "relaxed_in": "r²SCAN+rVV10", "before_relaxation": {"source": "a calculated one from the Alexandria database", "space_group": "P2/m", "cell": {"a": 7.521, "b": 4.375, "c": 7.568, "beta": 110.01}, "sites": [["Li", "1a", 0, 0, 0], ["Ag", "1f", 0, 0.5, 0.5], ["Y", "1e", 0.5, 0.5, 0], ["Y", "1g", 0.5, 0, 0.5], ["Te", "2m", 0.2452, 0, 0.7481], ["Te", "2n", 0.2463, 0.5, 0.2459]]}}, "values": {"formation_energy_eV_per_atom": -1.275, "energy_above_hull_meV_per_atom": 33, "cohesive_energy_eV_per_atom": 4.21, "band_gap_eV": 1.15, "gap_is_direct": false, "least_direct_gap_eV": 1.4, "density_g_per_cm3": 5.82, "volume_Å3_per_atom": 28.65, "magnetic_order": "none", "formation_energy_with_spin_orbit_eV_per_atom": -1.266, "band_gap_with_spin_orbit_eV": 0.93, "least_direct_gap_with_spin_orbit_eV": 1.15, "dimensions_of_bonding": 3, "is_polar": false, "nearest_neighbours_Å": {"Ag–Te": 3.04, "Li–Te": 3.04, "Y–Te": 3.07}, "neighbours": {"Li": "6 Te at 3.04 Å [LiTe₆ octahedron]", "Ag": "6 Te (4 at 3.04 and 2 at 3.06 Å) [AgTe₆ octahedron]", "Y1": "6 Te (2 at 3.07 and 4 at 3.08 Å) [YTe₆ octahedron]", "Y2": "6 Te (4 at 3.08 and 2 at 3.09 Å) [YTe₆ octahedron]", "Te1": "2 Ag at 3.04 Å, 1 Li at 3.04 Å and 3 Y (2 at 3.08 and 1 at 3.09 Å)", "Te2": "2 Li at 3.04 Å, 1 Ag at 3.06 Å and 3 Y (1 at 3.07 and 2 at 3.08 Å)"}, "lowest_mixture_of_other_formulas": [{"formula": "LiYTe2", "space_group": "R-3m", "share_of_atoms": 0.5, "formation_energy_eV_per_atom": -1.532, "structure_is_by_analogy": true}, {"formula": "Y2Te3", "space_group": "Fddd", "share_of_atoms": 0.312, "formation_energy_eV_per_atom": -1.685, "structure_is_from": "the Materials Project"}, {"formula": "Ag2Te", "space_group": "P2_1/c", "share_of_atoms": 0.188, "formation_energy_eV_per_atom": -0.081, "structure_is_from": "the Materials Project"}], "energy_above_that_mixture_meV_per_atom": 33}, "notes_on_the_results": {"notes": ["Through its 6 Te, Li shares edges with 2 Li, 4 Ag and 6 Y, and corners with 6 Y. Through its 6 Te, Ag shares edges with 4 Li, 2 Ag and 6 Y, and corners with 6 Y. Through its 6 Te, Y1 shares edges with 4 Li, 2 Ag and 6 Y, and corners with 6 Ag. Through its 6 Te, Y2 shares edges with 2 Li, 4 Ag and 6 Y, and corners with 6 Li.", "No moments survive from a start with parallel spins.", "The band gap is indirect, from the zone-boundary point k = (0.5, 0, 0) to the zone-boundary point k = (0.5, 0.5, −0.5). The least direct gap lies at a point near k = (0.05, 0, −0.1). Here k is in the reciprocal axes of the conventional cell."], "on_the_method": {"known_error": "On compounds with a large volume per atom in our tests, it missed measured formation enthalpies by 0.06 eV per atom and volumes by 1.7% on average. Its competing phases and elements may have used any of our builds. Put on one zero, their energies agreed within 0.13 meV per atom in nine of ten, but about one magnetic run in fifty ended in another state."}}, "run_times": {"relaxation_and_ground_state": ["The learned potential PET-MAD, first guess at the structure, which DFT may not use (8 atoms): 7 s on 4 vCPUs (AMD EPYC).", "r²SCAN+rVV10 single point, 3 runs (8 atoms): from 9 s (32 k-points) to 20 s (48 k-points, spin-polarised) on 4 vCPUs (Intel Xeon), summing to 43 s.", "r²SCAN+rVV10 relaxation (8 atoms, 48 k-points, 5 steps): 9 s on 16 vCPUs (Intel Xeon).", "r²SCAN+rVV10 single point with band energies (8 atoms, 48 k-points, bands at 109 k-points): 8 s on 16 vCPUs (Intel Xeon).", "r²SCAN+rVV10 single point with band energies, 4 runs (8 atoms, 48 k-points): from 11 s (bands at 10 k-points) to 26 s (bands at 57 k-points) on 4 vCPUs (Intel Xeon), summing to 67 s.", "r²SCAN+rVV10+SOC single point with band energies, 2 runs (8 atoms, 32 k-points): 10 s (bands at 14 k-points) and 11 s (with a search for the band edges over many further k-points) on 16 vCPUs (Intel Xeon).", "Together these used 18 vCPU-minutes."]}}